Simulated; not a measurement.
{"formula": "CsHoZnTe3", "space_group": "Cmcm", "property": "point defect", "of": {"defect": "Mn on Zn's site"}, "method": {"name": "DD-RSH-CAM supercell at one k-point, with the atoms held where r²SCAN+rVV10 left them after a search in PBEsol, and corrected for its size", "program": "VASP 6.6.1, with our DFT code for the band gap and the permittivities, and pydefect 0.10.1 for the correction", "known_error": "Only four levels of V to Ni in semiconductors were checked, which were 0.5 eV from measured ones on average and up to 1.2."}, "notes": ["Charges from +3 to −3 were calculated, in a supercell of 48 atoms whose images lie 10.6 Å apart. There, at one mean-value k-point, away from Γ, VASP relaxed 40 defect structures with PBEsol, and then, with r²SCAN+rVV10, the best at each charge that the defect held. A relaxation stops, often at its first step in the second functional, once it is predicted to gain under 4 meV more in the first or 8 meV in the second, and that gain is counted. One that runs out of steps may have up to 50 meV left. The size correction (after Kumagai and Oba) uses a static permittivity of 7.1 to 13.7 by axis.", "Where Mn has a partly filled d or f shell, its levels are less sure, since its structures and spins come from semilocal functionals, and a hybrid too can misplace such a shell.", "Only the nearest neighbours are listed, so longer bonds may be left out.", "The remaining notes are on the crystal's structure and ground state.", "Ho is calculated as trivalent, with its 4f electrons held in the core, so their moment and levels are left out. Its PAW file is pslibrary's, regenerated with an added f projector that was set by agreement with VASP.", "The gap in r²SCAN+rVV10 is typically 20 to 30% too narrow, by our tests.", "With spin–orbit coupling a gap in r²SCAN+rVV10 is usually too narrow, so it needn't be nearer the real one than the gap without.", "The ground state's values with spin–orbit coupling are our DFT code's without it, plus the changes that VASP finds in r²SCAN, since our DFT code can't add it with our PAW files that hold 4f electrons in the core."], "caution": "Some of these results are doubtful; see the notes after them.", "structure": {"cell": {"a": 4.364, "b": 16.744, "c": 11.568}, "sites": [["Cs", "4c", 0, 0.2554, 0.25], ["Ho", "4a", 0, 0, 0], ["Zn", "4c", 0, 0.5402, 0.25], ["Te", "4c", 0, 0.9419, 0.25], ["Te", "8f", 0, 0.3775, 0.5562]], "relaxed_in": "r²SCAN+rVV10", "starting_structure": "a measured one from the Crystallography Open Database"}, "values": {"host_band_gap_eV": 2.43, "stable_charges": [0], "transition_levels": []}, "ground_state": {"method": "r²SCAN+rVV10", "program": "our DFT code", "energy_above_hull_meV_per_atom": 0, "magnetic_order_without_4f_moments": "none"}, "notes_on_the_results": {"notes": ["VASP then ran DD-RSH-CAM on four of the defect's structures and on the perfect cell, with the atoms held. Those are the states that were stable in r²SCAN or might become so, with any other spin that lay lowest in PBEsol but that neither of the two could hold, and the hybrid hasn't tested any other charge. The valence-band top is the perfect cell's highest level, moved by r²SCAN's step from its k-point to the true top, and the gap of 2.4 eV is DD-RSH-CAM's by our DFT code. These values leave out spin–orbit coupling, which narrows the ground state's gap by 0.23 eV. The 4f electrons of Ho are held in the core, so any band edge, level or trapping that they would bring is left out. DD-RSH-CAM's share of exact exchange falls from 100% at short range to 16% at long range, which is the inverse of the crystal's electronic permittivity, and is half way between at 0.4 Å.", "The defect is neutral at every Fermi level, with no level found in the gap. No positive state was found to be stable in the gap. No negative state was found to be stable in the gap (though the crossing (0/−1) lies only 0.11 eV inside the conduction band).", "Counting from the valence-band top, the study from r²SCAN+rVV10's energies, in HSE06's gap of 2.1 eV, has (0/−1) at 1.98 eV. That puts (0/−1) 0.09 eV below HSE06's conduction-band bottom.", "At a charge of 0, with five unpaired electrons and 98% of the atoms' spin on one Mn, it has 4 Te at 2.70 to 2.77 Å, where Zn had 4 Te at 2.63 to 2.73 Å.", "In DD-RSH-CAM some of the charge is in a band at a charge of +2 and +1, so those are left out.", "At a charge of −1, DD-RSH-CAM leaves a force of 0.7 eV/Å, net of any in the perfect cell, on an atom of a localised state that misses being stable by 0.11 eV, so that state might gain up to some tenths of an eV by relaxing.", "The remaining notes are on the crystal's structure and ground state.", "The ground state's band edges weren't searched for again with spin–orbit coupling, so its gap with that may be too wide."]}, "run_times": {"this_property": ["Our DFT code, r²SCAN DFPT permittivity and Born charges with their ground state (12 atoms, 48 k-points, 768-point k-mesh for the field's response in a reduced basis): 4.5 min on 16 vCPUs (AMD EPYC).", "Our DFT code, RPA@r²SCAN dielectric matrix at one q-point with its ground state (12 atoms, 3 k-points, 1,763 empty bands, 150 eV screening cutoff): 36 s on 16 vCPUs (AMD EPYC).", "Our DFT code, DD-RSH-CAM single point (12 atoms, 24 k-points): 79 s on 16 vCPUs (AMD EPYC).", "Our DFT code, DD-RSH-CAM's screened stand-in single point with band energies (12 atoms, 24 k-points, bands at 1 k-point): 3.1 min on 16 vCPUs (Intel Xeon).", "Our DFT code, r²SCAN single point, 2 runs (12 atoms): 16 s (24 k-points) and 21 s (120 k-points) on 4 vCPUs (AMD EPYC).", "Our DFT code, r²SCAN single point with band energies (12 atoms, 24 k-points, bands at 49 k-points): 11 s on 16 vCPUs (Intel Xeon).", "Our DFT code, r²SCAN single point with band energies (12 atoms, 24 k-points, bands at 8 k-points): 17 s on 4 vCPUs (AMD EPYC).", "Our DFT code, HSE06 single point with band energies (12 atoms, 24 k-points, bands at 1 k-point): 3.4 min on 16 vCPUs (AMD EPYC).", "Our DFT code, r²SCAN single point with band energies (12 atoms, 81 k-points, bands at 4 k-points): 23 s on 4 vCPUs (AMD EPYC).", "Our DFT code, r²SCAN DFPT Γ-point phonons, permittivity and Born charges with their ground state (12 atoms, 48 k-points, 768-point k-mesh for the field's response in a reduced basis): 18 min on 16 vCPUs (AMD EPYC).", "pydefect, finite-size charge corrections, 47 runs: 2 to 4 s each on 4 vCPUs, summing to 1.9 min.", "Its runs, timed or not, include those on the perfect crystal, and the semilocal search for the defect's structures."]}}